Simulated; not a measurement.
{"formula": "NiNb2O6", "space_group": "P-1", "property": "refractive index and optical absorption", "method": {"name": "r²SCAN+U by independent particles, moved to HSE06's gap, without excitons, local fields, phonons or spin–orbit coupling", "program": "dft", "known_error": "We have no test on magnets, and in our tests on 54 other crystals with direct gaps over 1.2 eV, it missed the refractive index measured below the gap by 3% on average."}, "notes": ["In a magnet one shift for all transitions is crude, and those within an ion's own shell, which colour many such crystals, are missing.", "The onsets share the error of HSE06's gap. In our tests on 44 magnetic insulators of 3d metals, HSE06 missed the measured gap, mostly an edge of absorption, by 0.7 eV on average, and was usually too wide.", "Coordinates of k are in the reciprocal axes of the conventional cell.", "The remaining notes are on the crystal's structure and ground state.", "In our tests on oxides of divalent Mn or Ni, the gap in r²SCAN with a U was mostly too narrow, by up to 1.8 eV.", "r²SCAN+U can choose the wrong magnetic order, or give one to a crystal that really has none."], "caution": "The crystal's structure or ground state is in some doubt; see the notes after the results.", "values": {"refractive_index_at_long_wavelengths": 2.13, "electronic_permittivity": 4.55, "refractive_index_at_589_nm": 2.19, "refractive_index_at_589_nm_by_polarisation": {"at 46° from c": 2.15, "at 34° from b": 2.16, "perpendicular to the bc plane": 2.26}, "birefringence_at_long_wavelengths": 0.097, "birefringence_at_589_nm": 0.108, "abbe_number": 27, "onset_of_direct_absorption_at_1_per_μm_eV": 4.32, "onset_above_band_gap_eV": 0.19, "onset_of_direct_absorption_at_10_per_μm_eV": 4.97, "direct_absorption_at_589_nm_per_μm": 0, "efficiency_of_an_ideal_solar_cell_0.5_μm_thick_by_direct_absorption_percent": 0.0}, "structure": {"cell": {"a": 5.011, "b": 7.447, "c": 9.219, "alpha": 102.29, "beta": 90.07, "gamma": 94.51}, "sites": [["Ni", "1a", 0, 0, 0], ["Ni", "2i", 0.0031, 0.9918, 0.3335], ["Nb", "2i", 0.1037, 0.5779, 0.7624], ["Nb", "2i", 0.4564, 0.7209, 0.1078], ["Nb", "2i", 0.4573, 0.7195, 0.4691], ["O", "2i", 0.1029, 0.8245, 0.8014], ["O", "2i", 0.1668, 0.8577, 0.4836], ["O", "2i", 0.1666, 0.8581, 0.1427], ["O", "2i", 0.2387, 0.5374, 0.2567], ["O", "2i", 0.2863, 0.5221, 0.5793], ["O", "2i", 0.288, 0.5251, 0.9273], ["O", "2i", 0.3304, 0.1595, 0.9964], ["O", "2i", 0.3337, 0.1636, 0.3823], ["O", "2i", 0.3404, 0.2121, 0.7]], "relaxed_in": "r²SCAN+U (U = 2.4 eV on Ni)", "starting_structure": "a guess, made by putting other elements into another crystal's structure, and relaxing or resizing it with learned potentials"}, "ground_state": {"method": "r²SCAN+U", "program": "dft", "energy_above_hull_meV_per_atom": 79, "magnetic_order": "ferromagnetic", "kind_of_order_is_decided_in_this_method": false}, "notes_on_the_results": {"notes": ["Every transition is moved up by 0.88 eV, which makes the least direct gap 4.20 eV, as in HSE06. The band gap in HSE06 is 4.12 eV, and without a phonon or the flip of a spin nothing is absorbed between the two.", "The transition across r²SCAN+U's least direct gap, at the zone-boundary point k = (0.5, 0, 0), is weak: its Kane energy 2|p|²/m is 0.08 eV, as a mean over polarisations. That is summed over the 2 transitions within about 0.03 eV of the lowest. The first transition at that point whose mean Kane energy is 1 eV or more lies 1.32 eV higher.", "Some polarisation reaches 1 per μm at 4.26 eV, and at 4.54 eV all of them do, a spread of 0.29 eV. The first polarisation lies at 28° from a and the last nearly perpendicular to the ab plane, 79° apart.", "Up to 11 eV, the mean ε₂, smoothed by 0.1 eV, has peaks of 6.3 at 6.3 eV and 4.9 at 10.0 eV.", "The remaining notes are on the crystal's structure and ground state.", "The crystal lies 79 meV per atom above another structure of this formula, a measured one (COD 2002316) in space group Pbcn.", "The magnetic order is undecided, since the lowest states are too close to rank with confidence.", "The gap depends on the order: in r²SCAN+U and on the same k-points, another state, with opposed spins and no net moment, has a gap that is 0.07 eV wider."]}, "run_times": {"this_property": ["HSE06 single point with band energies (27 atoms, 16 k-points, bands at 5 k-points, spin-polarised): 64 s on 16 vCPUs (AMD EPYC).", "r²SCAN+U single point with independent-particle optics (27 atoms, 120 k-points, 60-point k-mesh for the optics, 243 bands, k·p interpolation between the k-points, spin-polarised): 2.3 min on 16 vCPUs (AMD EPYC).", "r²SCAN+U single point with independent-particle optics (27 atoms, 120 k-points, 1 k-point for the optics, 86 empty bands, spin-polarised): 2.0 min on 16 vCPUs (AMD EPYC).", "Together these used 86 vCPU-minutes."]}}